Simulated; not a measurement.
{"formula": "Pd(IO3)2", "space_group": "Pbca", "property": "relaxed structure and ground state", "method": {"name": "PBEsol", "program": "dft", "in_general": "The crystal is relaxed with density functional theory in a plane-wave PAW code, using PBEsol, a GGA functional, with spin. DFT starts from a learned potential's guess (PET-MAD or PET-OMat) where that lies near the starting structure, and from the starting structure too where the guess goes far. A few collinear magnetic orders are tried wherever a moment survives, and the relaxation keeps the starting symmetry unless such an order lowers it. All this is at 0 K, for perfectly ordered crystals, without zero-point energy, spin–orbit coupling, a Hubbard U or long-range dispersion forces."}, "values": {"volume_Å3_per_atom": 14.38, "density_g_per_cm3": 5.85, "formation_energy_eV_per_atom": -0.336, "band_gap_eV": 1.03, "least_direct_gap_eV": 1.13, "magnetic_order": "none"}, "structure": {"cell": {"a": 5.691, "b": 6.002, "c": 15.159}, "sites": [["Pd", "4a", 0, 0, 0], ["I", "8c", 0.034, 0.0929, 0.346], ["O", "8c", 0.125, 0.6616, 0.6049], ["O", "8c", 0.1831, -0.0029, 0.4465], ["O", "8c", 0.234, 0.7411, 0.2844]], "relaxed_in": "PBEsol", "starting_structure": "a measured one from the Crystallography Open Database", "before_relaxation": {"space_group": "Pbca", "cell": {"a": 5.839, "b": 6.037, "c": 15.071}, "sites": [["Pd", "4a", 0, 0, 0], ["I", "8c", 0.0369, 0.0905, 0.3486], ["O", "8c", 0.1213, 0.6716, 0.6045], ["O", "8c", 0.1838, 0.0044, 0.448], ["O", "8c", 0.2449, 0.7341, 0.2859]]}}, "measured": ["Measured at an unlisted temperature: a = 5.839 Å, b = 6.037 Å and c = 15.071 Å (Sun et al., Inorganic Chemistry, 2010; COD 4316838). The relaxed volume is 2.5% smaller. In the measured cell, the relaxed fractional coordinates put every atom within 0.08 Å of its measured place."], "notes_on_the_results": {"notes": ["Relaxed Pd(IO₃)₂: space group Pbca, 36 atoms in the primitive cell, 14.38 Å³ per atom, 5.85 g/cm³", "Neighbours: Pd has 4 O (2 at 1.98 and 2 at 1.99 Å) [PdO₄ square]. I has 3 O (1 at 1.84, 1 at 1.85 and 1 at 1.88 Å) [IO₃ trigonal pyramid]. O1 has 1 I at 1.88 Å and 1 Pd at 1.99 Å (I–O–Pd 122°). O2 has 1 I at 1.84 Å and 1 Pd at 1.98 Å (I–O–Pd 139°). O3 has 1 I at 1.85 Å.", "The strongest bonds, judged by their lengths, form layers, and the shortest contact between those is I–O at 2.65 Å.", "Formation energy: −0.336 eV per atom, from fcc Pd (space group Fm-3m), solid I₂ (space group Cmce) and O₂ molecules.", "Magnetism: no moments survive from a start with parallel spins.", "Band gap (PBEsol): 1.03 eV, indirect, from the zone-boundary point k = (0.5, 0.5, 0.5) to a point near k = (0, 0.2, 0). The least direct gap is 1.13 eV, at a point near k = (0, 0.17, 0). Here k is in the reciprocal axes of the conventional cell."]}, "run_times": {"this_calculation": ["The learned potential PET-MAD, first guess at the structure, which DFT may not use (36 atoms): 17 s on 4 vCPUs (Intel Xeon).", "PBEsol single point (36 atoms, 18 k-points, spin-polarised): 46 s on 4 vCPUs (AMD EPYC).", "PBEsol relaxation, 2 runs (36 atoms): 12 s (80 k-points, 2 steps) and 15 s (18 k-points, 10 steps) on 16 vCPUs (AMD EPYC).", "PBEsol single point with band energies, 2 runs (36 atoms, 18 k-points): 17 s (bands at 50 k-points) and 17 s (bands at 30 k-points) on 16 vCPUs (AMD EPYC).", "Together these used 20 vCPU-minutes."]}}